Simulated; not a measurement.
{"formula": "Rb2ZnBiH", "space_group": "P2_1/m", "property": "relaxed structure and formation energy", "method": {"name": "r²SCAN+rVV10", "program": "our DFT code"}, "notes": ["A learned potential took the relaxation's first steps, and DFT finished it. No distortion of lower symmetry was looked for, except any that an order of spins or orbitals brings, so the crystal may be unstable against one.", "The values with spin–orbit coupling rest on a further run, with no atom moved. All the others leave it out. In our tests on six compounds, our DFT code and VASP differed by 0.01 eV per atom on average in the coupling's effect on the formation energy.", "The hull is built from a list of measured and predicted phases of these elements, in the same method. Most of those were relaxed by a learned potential and then loosely by DFT, which in a few left the potential's cell as it was.", "Without spin–orbit coupling, which lowers free atoms of Tl, Pb, Bi and Po, the cohesive energy is too high.", "The formation energy leaves out zero-point energy, which matters with so much hydrogen.", "A label such as Rb1 counts that element's sites, in the structure's order.", "The formation energy is relative to bcc Rb, hcp Zn, rhombohedral Bi and H₂ molecules.", "Our list of phases has no other structure of this formula, so none was compared.", "Without spin–orbit coupling, the gap in r²SCAN+rVV10 of a compound of Pb, Bi or Po can be far wider than the real one, as it is in PbTe and Bi₂Te₃.", "With spin–orbit coupling a gap in r²SCAN+rVV10 is usually too narrow, so it needn't be nearer the real one than the gap without."], "structure": {"cell": {"a": 7.374, "b": 4.573, "c": 10.222, "beta": 108.92}, "sites": [["Rb", "2e", 0.2013, 0.25, 0.4014], ["Rb", "2e", 0.2149, 0.25, 0.9614], ["Zn", "2e", 0.5502, 0.25, 0.7646], ["Bi", "2e", 0.6528, 0.25, 0.2861], ["H", "2e", 0.7904, 0.25, 0.8287]], "relaxed_in": "r²SCAN+rVV10", "before_relaxation": {"source": "a calculated one from the Alexandria database", "space_group": "P2_1/m", "cell": {"a": 7.491, "b": 4.643, "c": 10.647, "beta": 109.91}, "sites": [["Rb", "2e", 0.2053, 0.25, 0.4052], ["Rb", "2e", 0.2205, 0.25, 0.9583], ["Zn", "2e", 0.5553, 0.25, 0.7667], ["Bi", "2e", 0.6518, 0.25, 0.2876], ["H", "2e", 0.7961, 0.25, 0.8356]]}}, "values": {"formation_energy_eV_per_atom": -0.364, "energy_above_hull_meV_per_atom": 27, "cohesive_energy_eV_per_atom": 2.01, "band_gap_eV": 1.38, "gap_is_direct": false, "least_direct_gap_eV": 1.4, "density_g_per_cm3": 4.55, "volume_Å3_per_atom": 32.61, "magnetic_order": "none", "formation_energy_with_spin_orbit_eV_per_atom": -0.352, "band_gap_with_spin_orbit_eV": 1.18, "least_direct_gap_with_spin_orbit_eV": 1.18, "dimensions_of_bonding": 3, "is_polar": false, "nearest_neighbours_Å": {"Zn–H": 1.68, "Zn–Bi": 2.69, "Rb–H": 2.98}, "neighbours": {"Rb1": "2 H at 3.30 Å (88° apart), 3 Zn (2 at 3.67 and 1 at 3.77 Å) and 4 Bi (2 at 3.79, 1 at 3.83 and 1 at 3.87 Å)", "Rb2": "3 H (1 at 2.98 and 2 at 3.14 Å), 3 Zn (2 at 3.60 and 1 at 3.66 Å) and 3 Bi (2 at 3.77 and 1 at 3.81 Å)", "Zn": "1 H at 1.68 Å, 2 Bi at 2.69 Å (Bi–Zn–Bi 116°) and 6 Rb at 3.60 to 3.77 Å", "Bi": "2 Zn at 2.69 Å (116° apart) and 7 Rb at 3.77 to 3.87 Å", "H": "1 Zn at 1.68 Å and 5 Rb (1 at 2.98, 2 at 3.14 and 2 at 3.30 Å) [HZnRb₅ octahedron, uneven bonds, angles 86 to 94°]"}, "lowest_mixture_of_other_formulas": [{"formula": "Rb4ZnBi2", "space_group": "C222_1", "share_of_atoms": 0.35, "formation_energy_eV_per_atom": -0.47, "structure_is_by_analogy": true}, {"formula": "Rb2ZnH4", "space_group": "Pnma", "share_of_atoms": 0.35, "formation_energy_eV_per_atom": -0.337, "structure_is_from": "the Materials Project"}, {"formula": "RbZnBi", "space_group": "P6_3/mmc", "share_of_atoms": 0.3, "formation_energy_eV_per_atom": -0.362, "structure_is_from": "Alexandria"}], "energy_above_that_mixture_meV_per_atom": 27}, "notes_on_the_results": {"notes": ["No moments survive from a start with parallel spins.", "The band gap is indirect, from Γ to the zone-boundary point k = (0.5, 0, 0). The least direct gap lies at the zone-boundary point k = (0.5, 0, 0). Here k is in the reciprocal axes of the conventional cell."], "on_the_method": {"known_error": "On compounds with a large volume per atom in our tests, it missed measured formation enthalpies by 0.06 eV per atom and volumes by 1.7% on average. Its competing phases and elements may have used any of our builds. Put on one zero, their energies agreed within 0.13 meV per atom in nine of ten, but about one magnetic run in fifty ended in another state."}}, "run_times": {"relaxation_and_ground_state": ["The learned potential PET-MAD, first guess at the structure, which DFT may not use (10 atoms): 12 s on 4 vCPUs (AMD EPYC).", "Our DFT code, r²SCAN+rVV10 single point, 2 runs (10 atoms): 9 s (18 k-points) and 17 s (36 k-points, spin-polarised) on 4 vCPUs.", "Our DFT code, r²SCAN+rVV10 single point (10 atoms, 120 k-points): 9 s on 16 vCPUs (Intel Xeon).", "Our DFT code, r²SCAN+rVV10 relaxation (10 atoms, 36 k-points, 5 steps): 9 s on 16 vCPUs (Intel Xeon).", "Our DFT code, r²SCAN+rVV10 single point with band energies (10 atoms, 36 k-points, bands at 75 k-points): 9 s on 16 vCPUs (AMD EPYC).", "Our DFT code, r²SCAN+rVV10 single point with band energies, 2 runs (10 atoms, 36 k-points): 10 s (bands at 20 k-points) and 16 s (bands at 21 k-points) on 4 vCPUs (Intel Xeon).", "Our DFT code, r²SCAN+rVV10+SOC single point with band energies, 2 runs (10 atoms, 18 k-points): 6 s (bands at 13 k-points) and 12 s (with a search for the band edges over many further k-points) on 16 vCPUs.", "Together these used 16 vCPU-minutes."]}}